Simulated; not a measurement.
{"material": "P6₃22 Ni₃N(10-11) on R-3m PdCoO₂(01-12)", "family": "joints between two conductors", "design": {"substrate": "PdCoO2", "film": "Ni3N", "fit": 1}, "method": "One abrupt interface between two stoichiometric slabs in vacuum, at 0 K, with the film strained to the substrate. Indices are on the axes of each space group's standard setting. Each crystal was relaxed beforehand in r²SCAN+rVV10 in VASP. The learned potential PET-MAD ranked its faces and endings, and with D3 chose the arrangement, and but for magnetic metals and some other magnets set the film's thinning and inner displacements and each slab's far face, which DFT holds as they are. r²SCAN+rVV10 in our DFT code (PAW, 480 eV, dipole correction) relaxed up to 6 Å on each side of the interface, and the same atoms of each slab alone, for up to three pairs of endings. The values are those of the pair with the highest work of separation less the cost of its two cuts, which is the potential's less what the bare slabs gain in DFT.", "check_against_measurements": {"summary": "The works were compared with published values for 30 pairs. The 6 pairs of solid elements, whose values rest on estimated surface energies, were 0.27 J/m² off (root mean square), but the 24 of a metal on a carbide, nitride or boride, mostly measured as liquid drops and then raised by 28% (the median by which the solid metals' calculated surface energies exceed their liquids' measured surface tensions), were 1.3 J/m² too high on average, and their differences hardly beat predicting none (1.15 against 1.26 J/m²). The work functions of 41 faces, nearly all of elements, were 0.31 eV off, and 0.11 eV too low on average. Works between other compounds, and the distance, are unchecked. About a fifth of the library was added after this comparison: most of its magnets, ordered alloys and semimetals, every crystal of over 24 atoms, and those with Pr, Nd or a noble gas.", "properties": {"work of separation": {"bar": "missed, with an error in a change of 1.18 J/m², against a bar of 0.45 and 1.44 for predicting no change", "least_change_taken_as_resolved": "1.45 J/m²"}, "contact potential": {"bar": "missed, with an error in a change of 0.41 eV, against a bar of 0.30 and 0.82 for predicting no change", "least_change_taken_as_resolved": "0.45 eV"}}}, "warnings": ["Nothing tests how far the two crystals would react in time, or whether this interface could be grown. Other faces, endings or oxygen contents can give very different values."], "substrate": {"formula": "PdCoO2", "space_group": "R-3m", "lattice_lengths_A": [2.817, 2.817, 17.74], "face": "(01-12)", "cells_in_the_ending": 1, "outer_planes_before_relaxing": "O, PdCo at 0.5 Å, O at 1.1 Å, O at 2.4 Å", "on_the_relaxed_bare_face": "each element's outermost atom lies at a depth of 0.0 Å for O, 0.5 Å for Co and 0.6 Å for Pd", "bare_work_function_eV": 5.05}, "film": {"formula": "Ni3N", "space_group": "P6_322", "lattice_lengths_A": [4.57, 4.57, 4.228], "face": "(10-11)", "cells_in_the_ending": 1, "outer_planes_before_relaxing": "Ni, Ni at 0.5 Å, Ni at 1.0 Å, NiN at 1.6 Å", "on_the_relaxed_bare_face": "each element's outermost atom lies at a depth of 0.0 Å for Ni and 1.4 Å for N", "note": "The lattice lengths are the unstrained crystal's, and the bare levels the strained film's.", "bare_work_function_eV": 4.48}, "fit": "4 cells of Ni₃N(10-11) on 6 of PdCoO₂(01-12), with [11-2-3] along [01-1-1], in 103.7 Å² and 248 atoms; the film is strained by +0.4% and −2.5% in the plane and +1.2% along its normal", "values": {"work_of_separation_J_per_m2": 2.41, "shortest_distance_across_A": 1.85, "contact_potential_eV": -0.58}, "standard_errors": {}, "definitions": {"work_of_separation_J_per_m2": "The energy to part the interface into two relaxed slabs, with the film still strained.", "shortest_distance_across_A": "The shortest distance between an atom of the substrate and one of the film.", "contact_potential_eV": "The film's work function less the substrate's, on the bare faces that join."}, "search": ["the learned potential PET-MAD, with D3's dispersion, relaxed 48 placings of 3 pairs of endings, and has a work of separation of 2.53 J/m² for this one", "PdCoO₂ ends, before relaxing and in one cell of its face, in O, PdCo at 0.5 Å, O at 1.1 Å, O at 2.4 Å", "Ni₃N ends, before relaxing and in one cell of its face, in Ni, Ni at 0.5 Å, Ni at 1.0 Å, NiN at 1.6 Å", "Ni₃N is chiral, and the search may have laid it in either hand"], "other_endings": ["in the same DFT with Ni₃N ending in Ni, Ni at 0.5 Å, NiN at 1.1 Å, NiN at 1.6 Å, which ranks 0.12 J/m² behind: contact potential −0.61 eV and work of separation 2.18 J/m², with a bare work function of 4.44 eV for Ni₃N and Ni–O nearest across (its joined cell's furthest atom, of Ni, moved 0.42 Å)", "in the same DFT with Ni₃N ending in Ni, NiN at 0.6 Å, NiN at 1.1 Å, Ni at 1.4 Å, which ranks 0.55 J/m² behind: contact potential −0.44 eV and work of separation 1.74 J/m², with a bare work function of 4.62 eV for Ni₃N and Ni–O nearest across (its joined cell's furthest atom, of Ni, moved 0.40 Å)"], "bonding": "shortest distance across 1.85 Å (Ni–O, the film's atom first); contacts within 1.17 times their covalent radii and 0.7 Å of both atoms' shortest: Ni–O 7.7 per nm² at 1.85–2.20 Å, Ni–Co 8.7 per nm² at 2.32–2.78 Å, Ni–Pd 9.6 per nm² at 2.34–2.97 Å", "structure": {"cell_A": [[0.0, 6.133, 0.0], [-16.902, 0.0, 0.0], [0.0, 0.0, 35.84]], "symbols": "O Co Pd O O Co Pd O O Co Pd O O Co Pd O O Co Pd O O Co Pd O O Co Pd O O Co Pd O O Co Pd O O Co Pd O O Co Pd O O Co Pd O O Co Pd O O Co Pd O O Co Pd O O Co Pd O O Co Pd O O Co Pd O O Co Pd O O Co Pd O O Co Pd O O Co Pd O O Co Pd O O Co Pd O O Co Pd O O Co Pd O O Co Pd O O Co Pd O O Co Pd O O Co Pd O Ni N Ni N Ni Ni Ni Ni Ni N Ni N Ni Ni Ni Ni Ni N Ni N Ni Ni Ni Ni Ni N Ni N Ni Ni Ni Ni Ni N Ni N Ni Ni Ni Ni Ni N Ni N Ni Ni Ni Ni Ni N Ni N Ni Ni Ni Ni Ni N Ni N Ni Ni Ni Ni Ni N Ni N Ni Ni Ni Ni Ni N Ni N Ni Ni Ni Ni Ni N Ni N Ni Ni Ni Ni Ni N Ni N Ni Ni Ni Ni Ni N Ni N Ni Ni Ni Ni Ni N Ni N Ni Ni Ni Ni Ni N Ni N Ni Ni Ni Ni Ni N Ni N Ni Ni Ni Ni", "substrate_atoms": 120, "positions_from_the_learned_potential_A": [[-12.68, 2.37, 6.67], [-14.08, 3.41, 7.22], [-12.67, 0.48, 7.24], [-12.67, 4.63, 7.66], [-14.08, 3.05, 9.02], [-12.68, 4.19, 9.52], [-14.08, 1.12, 9.55], [-14.08, 5.32, 10.06], [-12.68, 3.7, 11.35], [-14.09, 4.84, 11.88], [-12.68, 1.77, 11.88], [-12.68, 5.98, 12.42], [-14.08, 4.36, 13.71], [-12.68, 5.52, 14.25], [-14.1, 2.44, 14.22], [-14.1, 0.51, 14.76], [-12.67, 5.05, 16.14], [-14.12, 0.07, 16.61], [-12.66, 3.08, 16.48], [-12.71, 1.19, 17.1], [-9.86, 2.37, 6.67], [-11.27, 3.41, 7.22], [-9.86, 0.48, 7.24], [-9.86, 4.63, 7.66], [-11.27, 3.05, 9.02], [-9.86, 4.19, 9.52], [-11.27, 1.12, 9.55], [-11.27, 5.32, 10.06], [-9.86, 3.7, 11.35], [-11.27, 4.84, 11.88], [-9.86, 1.77, 11.88], [-9.86, 5.98, 12.41], [-11.27, 4.37, 13.71], [-9.87, 5.5, 14.24], [-11.27, 2.43, 14.2], [-11.27, 0.52, 14.77], [-9.88, 5.03, 16.07], [-11.26, 0.05, 16.67], [-9.87, 3.1, 16.53], [-9.81, 1.17, 17.02], [-7.04, 2.37, 6.67], [-8.45, 3.41, 7.22], [-7.04, 0.48, 7.24], [-7.04, 4.63, 7.66], [-8.45, 3.05, 9.02], [-7.04, 4.19, 9.52], [-8.45, 1.12, 9.55], [-8.45, 5.32, 10.06], [-7.04, 3.7, 11.35], [-8.45, 4.84, 11.88], [-7.04, 1.77, 11.88], [-7.04, 5.98, 12.42], [-8.45, 4.36, 13.71], [-7.03, 5.49, 14.25], [-8.43, 2.43, 14.25], [-8.44, 0.49, 14.74], [-7.01, 5.02, 16.13], [-8.44, 0.01, 16.53], [-7.02, 3.13, 16.78], [-7.07, 1.14, 17.29], [-4.23, 2.37, 6.67], [-5.63, 3.41, 7.22], [-4.22, 0.48, 7.24], [-4.22, 4.63, 7.66], [-5.63, 3.05, 9.02], [-4.23, 4.19, 9.52], [-5.63, 1.12, 9.55], [-5.63, 5.32, 10.06], [-4.22, 3.7, 11.35], [-5.63, 4.84, 11.88], [-4.23, 1.77, 11.88], [-4.23, 5.98, 12.4], [-5.63, 4.37, 13.71], [-4.23, 5.53, 14.23], [-5.67, 2.44, 14.21], [-5.65, 0.52, 14.77], [-4.22, 5.1, 16.05], [-5.62, 0.06, 16.66], [-4.19, 3.16, 16.34], [-4.19, 1.24, 17.0], [-1.41, 2.37, 6.67], [-2.82, 3.41, 7.22], [-1.41, 0.48, 7.24], [-1.41, 4.63, 7.66], [-2.82, 3.05, 9.02], [-1.41, 4.19, 9.52], [-2.82, 1.12, 9.55], [-2.82, 5.32, 10.06], [-1.41, 3.7, 11.35], [-2.82, 4.84, 11.88], [-1.41, 1.77, 11.88], [-1.41, 5.98, 12.41], [-2.81, 4.37, 13.7], [-1.4, 5.5, 14.24], [-2.78, 2.43, 14.19], [-2.8, 0.52, 14.76], [-1.43, 5.0, 16.07], [-2.81, 0.05, 16.6], [-1.43, 3.06, 16.59], [-1.4, 1.11, 17.16], [-15.49, 2.37, 6.67], [-16.9, 3.41, 7.22], [-15.49, 0.48, 7.24], [-15.49, 4.63, 7.66], [-16.9, 3.05, 9.02], [-15.49, 4.19, 9.52], [-16.9, 1.12, 9.55], [-16.9, 5.32, 10.06], [-15.49, 3.7, 11.35], [0.0, 4.84, 11.88], [-15.49, 1.77, 11.88], [-15.49, 5.98, 12.42], [-16.9, 4.35, 13.71], [-15.49, 5.49, 14.25], [-16.88, 2.43, 14.25], [-16.89, 0.5, 14.78], [-15.48, 4.99, 16.09], [-0.0, 6.12, 16.63], [-15.47, 3.07, 16.72], [-15.52, 1.1, 17.27], [-3.32, 1.35, 29.17], [-7.31, 1.57, 29.07], [-7.38, 3.32, 28.83], [-4.41, 0.0, 28.67], [-5.69, 1.32, 28.39], [-5.56, 4.91, 27.91], [-8.2, 1.4, 27.44], [-3.79, 0.37, 26.9], [-6.35, 2.96, 26.48], [-6.3, 4.78, 26.21], [-6.18, 0.47, 25.96], [-7.52, 1.75, 25.73], [-8.83, 3.05, 25.46], [-4.43, 2.01, 25.01], [-2.85, 0.03, 24.51], [-6.87, 2.12, 24.03], [-5.22, 0.07, 23.57], [-5.17, 1.9, 23.31], [-9.28, 2.19, 23.09], [-6.38, 4.99, 22.81], [-7.71, 0.15, 22.59], [-7.53, 3.74, 22.11], [-6.0, 1.7, 21.67], [-5.75, 5.32, 21.09], [-8.36, 1.81, 20.79], [-8.27, 3.64, 20.38], [-3.91, 0.79, 20.24], [-5.36, 2.01, 20.0], [-6.63, 3.33, 19.61], [-6.36, 0.69, 19.14], [-9.07, 3.62, 18.76], [-4.52, 2.26, 18.48], [-7.55, 5.95, 29.17], [-11.54, 0.04, 29.07], [-11.6, 1.79, 28.83], [-8.63, 4.6, 28.67], [-9.91, 5.92, 28.39], [-9.78, 3.38, 27.91], [-12.42, 6.0, 27.44], [-8.02, 4.97, 26.9], [-10.57, 1.42, 26.48], [-10.52, 3.25, 26.21], [-10.41, 5.07, 25.96], [-11.75, 0.21, 25.73], [-13.06, 1.51, 25.46], [-8.65, 0.48, 25.01], [-7.07, 4.63, 24.51], [-11.1, 0.58, 24.03], [-9.46, 4.67, 23.59], [-9.4, 0.37, 23.31], [-13.51, 0.65, 23.05], [-10.63, 3.46, 22.83], [-11.93, 4.78, 22.58], [-11.77, 2.2, 22.13], [-10.22, 0.21, 21.65], [-9.98, 3.86, 21.15], [-12.62, 0.26, 20.58], [-12.49, 2.1, 20.4], [-8.16, 5.48, 20.19], [-9.58, 0.56, 19.94], [-10.78, 1.95, 19.74], [-10.66, 5.43, 19.21], [-13.14, 1.98, 18.74], [-8.68, 1.2, 18.52], [-11.77, 4.41, 29.17], [-15.76, 4.64, 29.07], [-15.83, 0.25, 28.83], [-12.86, 3.07, 28.67], [-14.14, 4.39, 28.39], [-14.01, 1.85, 27.91], [-16.65, 4.46, 27.44], [-12.24, 3.43, 26.9], [-14.8, 6.02, 26.48], [-14.75, 1.71, 26.21], [-14.64, 3.54, 25.96], [-15.98, 4.81, 25.73], [-0.38, 6.11, 25.46], [-12.88, 5.08, 25.01], [-11.3, 3.09, 24.51], [-15.33, 5.18, 24.03], [-13.69, 3.14, 23.57], [-13.64, 4.97, 23.28], [-0.81, 5.27, 23.05], [-14.85, 1.93, 22.81], [-16.15, 3.24, 22.55], [-15.96, 0.68, 22.03], [-14.4, 4.82, 21.58], [-14.21, 2.27, 21.1], [-16.75, 4.91, 20.68], [-16.64, 0.57, 20.28], [-12.35, 3.93, 20.29], [-13.8, 5.18, 19.8], [-15.04, 0.23, 18.99], [-14.82, 3.79, 19.2], [-0.81, 0.58, 18.83], [-12.9, 4.98, 18.22], [-16.0, 2.88, 29.17], [-3.09, 3.1, 29.07], [-3.15, 4.85, 28.83], [-0.18, 1.54, 28.67], [-1.46, 2.86, 28.39], [-1.33, 0.31, 27.91], [-3.97, 2.93, 27.44], [-16.47, 1.9, 26.9], [-2.12, 4.49, 26.48], [-2.07, 0.18, 26.21], [-1.96, 2.01, 25.96], [-3.3, 3.28, 25.73], [-4.6, 4.58, 25.46], [-0.2, 3.55, 25.01], [-15.53, 1.56, 24.51], [-2.65, 3.65, 24.03], [-1.01, 1.62, 23.57], [-0.95, 3.44, 23.29], [-5.04, 3.72, 23.06], [-2.17, 0.38, 22.81], [-3.47, 1.71, 22.58], [-3.31, 5.26, 22.07], [-1.71, 3.3, 21.61], [-1.5, 0.78, 21.14], [-4.15, 3.3, 20.69], [-4.06, 5.1, 20.28], [-16.6, 2.41, 20.16], [-1.02, 3.7, 19.84], [-2.36, 4.97, 19.59], [-2.22, 2.48, 19.28], [-4.88, 4.79, 18.68], [-0.14, 4.25, 18.36]], "relaxed_positions_A": [[-12.68, 2.37, 6.67], [-14.08, 3.41, 7.22], [-12.67, 0.48, 7.24], [-12.67, 4.63, 7.66], [-14.08, 3.05, 9.02], [-12.68, 4.19, 9.52], [-14.08, 1.12, 9.55], [-14.08, 5.32, 10.06], [-12.68, 3.7, 11.35], [-14.09, 4.84, 11.88], [-12.68, 1.77, 11.88], [-12.68, 5.98, 12.41], [-14.08, 4.35, 13.71], [-12.68, 5.51, 14.24], [-14.1, 2.43, 14.22], [-14.1, 0.51, 14.74], [-12.67, 5.05, 16.12], [-14.12, 0.06, 16.6], [-12.66, 3.08, 16.48], [-12.71, 1.2, 17.09], [-9.86, 2.37, 6.67], [-11.27, 3.41, 7.22], [-9.86, 0.48, 7.24], [-9.86, 4.63, 7.66], [-11.27, 3.05, 9.02], [-9.86, 4.19, 9.52], [-11.27, 1.12, 9.55], [-11.27, 5.32, 10.06], [-9.86, 3.7, 11.35], [-11.27, 4.84, 11.88], [-9.86, 1.77, 11.88], [-9.86, 5.98, 12.4], [-11.28, 4.36, 13.71], [-9.87, 5.5, 14.23], [-11.27, 2.43, 14.21], [-11.27, 0.52, 14.76], [-9.88, 5.02, 16.06], [-11.25, 0.05, 16.65], [-9.87, 3.08, 16.52], [-9.81, 1.16, 17.03], [-7.04, 2.37, 6.67], [-8.45, 3.41, 7.22], [-7.04, 0.48, 7.24], [-7.04, 4.63, 7.66], [-8.45, 3.05, 9.02], [-7.04, 4.19, 9.52], [-8.45, 1.12, 9.55], [-8.45, 5.32, 10.06], [-7.04, 3.7, 11.35], [-8.45, 4.84, 11.88], [-7.04, 1.77, 11.88], [-7.04, 5.98, 12.41], [-8.45, 4.35, 13.71], [-7.03, 5.48, 14.24], [-8.44, 2.43, 14.23], [-8.44, 0.49, 14.72], [-7.02, 5.01, 16.11], [-8.45, 0.02, 16.51], [-7.05, 3.1, 16.72], [-7.1, 1.13, 17.24], [-4.23, 2.37, 6.67], [-5.63, 3.41, 7.22], [-4.22, 0.48, 7.24], [-4.22, 4.63, 7.66], [-5.63, 3.05, 9.02], [-4.23, 4.19, 9.52], [-5.63, 1.12, 9.55], [-5.63, 5.32, 10.06], [-4.22, 3.7, 11.35], [-5.63, 4.84, 11.88], [-4.23, 1.77, 11.88], [-4.23, 5.98, 12.4], [-5.63, 4.36, 13.7], [-4.23, 5.52, 14.23], [-5.67, 2.42, 14.2], [-5.65, 0.51, 14.76], [-4.24, 5.07, 16.05], [-5.63, 0.04, 16.66], [-4.21, 3.12, 16.32], [-4.2, 1.22, 17.01], [-1.41, 2.37, 6.67], [-2.82, 3.41, 7.22], [-1.41, 0.48, 7.24], [-1.41, 4.63, 7.66], [-2.82, 3.05, 9.02], [-1.41, 4.19, 9.52], [-2.82, 1.12, 9.55], [-2.82, 5.32, 10.06], [-1.41, 3.7, 11.35], [-2.82, 4.84, 11.88], [-1.41, 1.77, 11.88], [-1.41, 5.98, 12.41], [-2.82, 4.36, 13.7], [-1.4, 5.48, 14.24], [-2.79, 2.42, 14.19], [-2.8, 0.51, 14.77], [-1.43, 4.97, 16.06], [-2.81, 0.02, 16.61], [-1.43, 3.02, 16.57], [-1.4, 1.08, 17.16], [-15.49, 2.37, 6.67], [-16.9, 3.41, 7.22], [-15.49, 0.48, 7.24], [-15.49, 4.63, 7.66], [-16.9, 3.05, 9.02], [-15.49, 4.19, 9.52], [-16.9, 1.12, 9.55], [-16.9, 5.32, 10.06], [-15.49, 3.7, 11.35], [0.0, 4.84, 11.88], [-15.49, 1.77, 11.88], [-15.5, 5.98, 12.41], [-16.9, 4.34, 13.71], [-15.49, 5.48, 14.24], [-16.89, 2.41, 14.25], [-16.89, 0.48, 14.77], [-15.48, 4.98, 16.08], [0.0, 6.11, 16.62], [-15.47, 3.04, 16.69], [-15.52, 1.08, 17.26], [-3.32, 1.32, 29.2], [-7.32, 1.54, 29.11], [-7.38, 3.29, 28.86], [-4.41, -0.02, 28.7], [-5.69, 1.3, 28.42], [-5.56, 4.89, 27.95], [-8.2, 1.37, 27.47], [-3.79, 0.34, 26.94], [-6.35, 2.93, 26.52], [-6.3, 4.75, 26.24], [-6.19, 0.45, 26.0], [-7.53, 1.72, 25.76], [-8.83, 3.02, 25.49], [-4.43, 1.99, 25.04], [-2.85, 0.0, 24.55], [-6.88, 2.09, 24.06], [-5.24, 0.05, 23.6], [-5.17, 1.87, 23.35], [-9.29, 2.17, 23.11], [-6.39, 4.95, 22.85], [-7.71, 0.13, 22.62], [-7.55, 3.72, 22.13], [-5.98, 1.69, 21.69], [-5.76, 5.3, 21.13], [-8.34, 1.78, 20.79], [-8.27, 3.61, 20.39], [-3.92, 0.76, 20.22], [-5.35, 1.99, 20.01], [-6.61, 3.33, 19.66], [-6.34, 0.66, 19.25], [-9.11, 3.56, 18.81], [-4.49, 2.29, 18.49], [-7.55, 5.92, 29.2], [-11.54, 0.01, 29.11], [-11.61, 1.76, 28.86], [-8.64, 4.58, 28.7], [-9.92, 5.9, 28.42], [-9.79, 3.35, 27.95], [-12.43, 5.97, 27.47], [-8.02, 4.94, 26.94], [-10.58, 1.4, 26.52], [-10.53, 3.22, 26.24], [-10.41, 5.05, 26.0], [-11.75, 0.19, 25.76], [-13.06, 1.49, 25.49], [-8.66, 0.45, 25.04], [-7.08, 4.6, 24.55], [-11.1, 0.56, 24.06], [-9.48, 4.66, 23.6], [-9.41, 0.35, 23.34], [-13.53, 0.62, 23.08], [-10.64, 3.44, 22.86], [-11.94, 4.76, 22.58], [-11.79, 2.17, 22.17], [-10.2, 0.19, 21.67], [-9.98, 3.82, 21.17], [-12.65, 0.21, 20.6], [-12.49, 2.05, 20.45], [-8.17, 5.43, 20.21], [-9.55, 0.53, 19.95], [-10.78, 1.89, 19.8], [-10.66, 5.42, 19.25], [-13.11, 1.91, 18.77], [-8.63, 1.13, 18.53], [-11.77, 4.39, 29.2], [-15.77, 4.61, 29.11], [-15.83, 0.23, 28.86], [-12.86, 3.04, 28.7], [-14.14, 4.36, 28.42], [-14.01, 1.82, 27.95], [-16.65, 4.44, 27.47], [-12.25, 3.41, 26.94], [-14.8, 6.0, 26.52], [-14.75, 1.69, 26.24], [-14.64, 3.51, 26.0], [-15.98, 4.79, 25.76], [-0.38, 6.09, 25.49], [-12.88, 5.05, 25.04], [-11.3, 3.07, 24.55], [-15.33, 5.16, 24.06], [-13.71, 3.13, 23.59], [-13.64, 4.94, 23.31], [-0.81, 5.24, 23.08], [-14.87, 1.9, 22.84], [-16.15, 3.23, 22.57], [-15.97, 0.66, 22.05], [-14.41, 4.79, 21.6], [-14.23, 2.24, 21.12], [-16.77, 4.89, 20.67], [-16.66, 0.55, 20.31], [-12.36, 3.86, 20.26], [-13.84, 5.16, 19.82], [-15.04, 0.22, 18.98], [-14.81, 3.77, 19.22], [-0.81, 0.54, 18.84], [-12.9, 5.02, 18.27], [-16.0, 2.86, 29.2], [-3.09, 3.08, 29.11], [-3.16, 4.83, 28.86], [-0.19, 1.51, 28.7], [-1.47, 2.83, 28.42], [-1.34, 0.29, 27.95], [-3.98, 2.9, 27.47], [-16.47, 1.87, 26.94], [-2.13, 4.46, 26.52], [-2.07, 0.15, 26.24], [-1.96, 1.98, 26.0], [-3.3, 3.25, 25.76], [-4.61, 4.55, 25.49], [-0.21, 3.52, 25.04], [-15.53, 1.53, 24.55], [-2.65, 3.62, 24.06], [-1.02, 1.6, 23.59], [-0.95, 3.42, 23.32], [-5.05, 3.69, 23.1], [-2.18, 0.36, 22.84], [-3.48, 1.68, 22.6], [-3.32, 5.25, 22.1], [-1.72, 3.29, 21.64], [-1.51, 0.76, 21.17], [-4.15, 3.28, 20.7], [-4.07, 5.08, 20.32], [-16.6, 2.38, 20.17], [-1.01, 3.67, 19.85], [-2.36, 4.93, 19.66], [-2.2, 2.44, 19.35], [-4.84, 4.77, 18.71], [-0.14, 4.19, 18.37]], "largest_force_eV_per_A": 0.093}, "run_times": ["structure search with the learned potential PET-MAD and D3 (248 atoms): 852 s on 16 vCPUs (AMD EPYC).", "r²SCAN+rVV10 relaxation of a slab in our DFT code, 7 runs (120 to 248 atoms): 159 to 3,472 s each on 16 vCPUs (AMD EPYC).", "r²SCAN+rVV10 single point of a slab in our DFT code, 3 runs (248 atoms): 338 to 1,252 s each on 60 vCPUs (AMD EPYC, Intel Xeon).", "r²SCAN+rVV10 single point of a slab in our DFT code, 4 runs (120 to 128 atoms): 122 to 236 s each on 16 vCPUs (AMD EPYC)."]}